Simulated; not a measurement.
{"formula": "ScNi2In2", "space_group": "P-3m1", "property": "relaxed structure and formation energy", "method": {"name": "r²SCAN", "program": "dft", "known_error": "On alloys and other crystals with few anions or none in our tests, it missed measured formation enthalpies by 0.05 eV per atom and volumes by 1.5% on average. Its competing phases and elements may have used one too. Put on one zero, their energies agreed within 0.13 meV per atom in nine of ten, but about one magnetic run in fifty ended in another state."}, "notes": ["A learned potential took the relaxation's first steps, and DFT finished it. No distortion of lower symmetry was looked for, except any that an order of spins or orbitals brings, so the crystal may be unstable against one.", "The hull is built from a list of measured and predicted phases of these elements, in the same method. Most of those were relaxed by a learned potential and then loosely by DFT, which in a few left the potential's cell as it was.", "In our tests the cohesive energies of 22 transition metals missed by 0.4 eV per atom on average, and a compound carries its elements' errors in proportion.", "The states at the Fermi level are averaged over about 0.1 eV.", "The formation energy is relative to hcp Sc (ferromagnetic in r²SCAN, unlike the real metal; the moments lower that metal by about 40 meV per Sc atom), ferromagnetic fcc Ni and tetragonal In.", "Our list of phases has no other structure of this formula, so none was compared."], "structure": {"cell": {"a": 4.411, "c": 5.205}, "sites": [["Sc", "1a", 0, 0, 0], ["Ni", "2d", "1/3", "2/3", 0.142], ["In", "2d", "1/3", "2/3", 0.6469]], "relaxed_in": "r²SCAN", "before_relaxation": {"source": "a calculated one from the Alexandria database", "space_group": "P-3m1", "cell": {"a": 4.459, "c": 5.253}, "sites": [["Sc", "1a", 0, 0, 0], ["Ni", "2d", "1/3", "2/3", 0.1425], ["In", "2d", "1/3", "2/3", 0.6481]]}}, "values": {"formation_energy_eV_per_atom": -0.407, "energy_above_hull_meV_per_atom": 13, "cohesive_energy_eV_per_atom": 4.03, "band_gap_eV": 0.0, "states_at_fermi_level_per_eV_per_atom": 0.34, "unenhanced_sommerfeld_coefficient_mJ_per_K2_per_mol_of_atoms": 0.79, "density_g_per_cm3": 7.42, "volume_Å3_per_atom": 17.55, "magnetic_order": "none", "dimensions_of_bonding": 3, "is_polar": false, "nearest_neighbours_Å": {"Ni–In": 2.58, "Sc–Ni": 2.65}, "neighbours": {"Sc": "6 Ni at 2.65 Å and 6 In at 3.14 Å", "Ni": "5 In (1 at 2.58, 1 at 2.63 and 3 at 2.77 Å), 3 Sc at 2.65 Å and 3 Ni at 2.94 Å", "In": "5 Ni (1 at 2.58, 1 at 2.63 and 3 at 2.77 Å), 3 In at 2.97 Å and 3 Sc at 3.14 Å"}, "lowest_mixture_of_other_formulas": [{"formula": "Sc3Ni2In4", "space_group": "P-6", "share_of_atoms": 0.45, "formation_energy_eV_per_atom": -0.542, "structure_is_from": "our own calculations"}, {"formula": "ScNi4In", "space_group": "F-43m", "share_of_atoms": 0.3, "formation_energy_eV_per_atom": -0.4, "structure_is_from": "the Materials Project"}, {"formula": "Ni2In3", "space_group": "P-3m1", "share_of_atoms": 0.25, "formation_energy_eV_per_atom": -0.223, "structure_is_from": "the Materials Project"}], "energy_above_that_mixture_meV_per_atom": 13}, "notes_on_the_results": {"notes": ["The relaxed crystal is itself among the listed phases, one from Alexandria.", "No lower state came from starting with parallel spins."]}, "run_times": {"relaxation_and_ground_state": ["The learned potential PET-OMat, first guess at the structure, which DFT may not use (5 atoms): 7 s on 4 vCPUs (AMD EPYC).", "r²SCAN single point, 5 runs (5 atoms): from 8 s (5×5×5 k-mesh, spin-polarised) to 12 s (1,152 k-points) on 4 vCPUs (Intel Xeon), summing to 47 s.", "r²SCAN relaxation (5 atoms, 525 k-points, 5 steps): 8 s on 4 vCPUs (AMD EPYC).", "r²SCAN single point with band energies (5 atoms, 486 k-points, bands at 250 k-points): 43 s on 4 vCPUs (AMD EPYC 7R43).", "Together these used 7.0 vCPU-minutes."]}}